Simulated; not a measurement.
{"formula": "GdVO4", "space_group": "I4_1/amd", "property": "relaxed structure and ground state", "method": {"name": "RPBE", "program": "dft", "in_general": "The crystal is relaxed with density functional theory in a plane-wave PAW code, using RPBE, a GGA functional, with spin. DFT starts from a learned potential's guess (PET-MAD or PET-OMat) where that lies near the starting structure, and from the starting structure too where the guess goes far. A few collinear magnetic orders are tried wherever a moment survives, and the relaxation keeps the starting symmetry unless such an order lowers it. All this is at 0 K, for perfectly ordered crystals, without zero-point energy, spin–orbit coupling, a Hubbard U or long-range dispersion forces."}, "values": {"volume_Å3_per_atom": 14.5, "density_g_per_cm3": 5.19, "formation_energy_eV_per_atom": -2.881, "band_gap_eV": 2.97, "least_direct_gap_eV": 2.97, "magnetic_order": "antiferromagnetic", "net_spin_moment_μB_per_formula_unit": 0.0, "largest_atomic_spin_moment_μB": 6.84}, "structure": {"origin_choice": 2, "cell": {"a": 7.364, "c": 6.419}, "sites": [["Gd", "4a", 0, 0.75, 0.125], ["V", "4b", 0, 0.25, 0.375], ["O", "16h", 0, 0.0688, 0.2036]], "relaxed_in": "RPBE", "starting_structure": "a measured one from the Crystallography Open Database", "before_relaxation": {"space_group": "I4_1/amd", "origin_choice": 2, "cell": {"a": 7.19, "c": 6.33}, "sites": [["Gd", "4a", 0, 0.75, 0.125], ["V", "4b", 0, 0.25, 0.375], ["O", "16h", 0, 0.06, 0.225]]}}, "measured": ["Measured at an unlisted temperature: a = 7.190 Å and c = 6.330 Å (Milligan and Vernon, Journal of Physical Chemistry 56, 145, 1952; COD 1527824). The relaxed volume is 6.4% larger. In the measured cell, the relaxed fractional coordinates put every atom within 0.15 Å of its measured place."], "notes_on_the_results": {"notes": ["Relaxed GdVO₄: space group I4_1/amd, 12 atoms in the primitive cell, 14.50 Å³ per atom, 5.19 g/cm³", "Neighbours: Gd has 8 O (4 at 2.40 and 4 at 2.50 Å) [distorted GdO₈ triangular dodecahedron]. V has 4 O at 1.73 Å [VO₄ tetrahedron, angles 101 to 114°]. O has 1 V at 1.73 Å and 2 Gd at 2.40 and 2.50 Å. The shortest Gd–V distance is 3.21 Å.", "DFT ends in this structure both from the starting structure and from a learned potential's guess.", "Formation energy: −2.881 eV per atom, from ferromagnetic hcp Gd (space group P6_3/mmc), bcc V (space group Im-3m) and O₂ molecules.", "Magnetism: antiferromagnetic, with no net moment. Spins are opposed in all of the Gd–Gd pairs at 4.02 Å. The spins form alternating (110) layers, 2.6 Å apart. The moments within atomic spheres, whose radii are about 0.4 of each atom's shortest bond and so grow with it, are Gd ±6.84 μB.", "This is the lowest state found from six collinear starts. On the structure relaxed from parallel spins, rougher runs with fewer k-points give the states these energies in meV per Gd, by the share of Gd–Gd pairs that are opposed: this order (all at 4.02 Å and none at 6.12 Å), −1.6; 3/4 at 4.02 Å and half at 6.12 Å, −1.2; half at 4.02 Å and half at 6.12 Å, −0.9; half at 4.02 Å and all at 6.12 Å, −0.8; parallel, 0. With the full k-points, and relaxed only where that promised a gain, this state lies 1.6 meV per Gd below parallel spins. Relaxing this order promised next to no gain, so its structure is the one to which the parallel start relaxed. The list leaves out further states, from −0.5 up.", "Band gap (RPBE): 2.97 eV, direct, at Γ."]}, "run_times": {"this_calculation": ["RPBE single point, 10 runs (spin-polarised): from 5 s (12 atoms, 32 k-points, light settings) to 14 s (12 atoms, 6×6×6 k-mesh) on 4 vCPUs (AMD EPYC), summing to 92 s.", "RPBE relaxation, 2 runs (12 atoms, spin-polarised): 15 s (4×4×4 k-mesh, 6 steps) and 16 s (32 k-points, 5 steps) on 4 vCPUs (AMD EPYC).", "RPBE single point with band energies, 3 runs (12 atoms, 6×6×6 k-mesh, spin-polarised): from 14 s (bands at 9 k-points) to 23 s (bands at 60 k-points) on 4 vCPUs (AMD EPYC), summing to 51 s.", "Together these used 12 vCPU-minutes."]}}